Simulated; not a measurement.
{"formula": "Mg7Si8O22(O2)", "space_group": "C2/m", "property": "relaxed structure and formation energy", "method": {"name": "r²SCAN", "program": "dft", "known_error": "On oxides and halides in our tests, it missed measured formation enthalpies by 0.07 eV per atom and volumes by 1% on average. Its competing phases and elements may have used any of our builds. Put on one zero, their energies agreed within 0.13 meV per atom in nine of ten, but about one magnetic run in fifty ended in another state."}, "notes": ["The hull is built from a list of measured and predicted phases of these elements, in the same method. Most of those were relaxed by a learned potential and then loosely by DFT, which in a few left the potential's cell as it was.", "A label such as Mg1 counts that element's sites, in the structure's order.", "The formation energy is relative to hcp Mg, diamond Si and O₂ molecules.", "Our list of phases has no other structure of this formula, so none was compared.", "The relaxed crystal is itself among the listed phases, one from the Materials Project.", "The gap in r²SCAN is typically 20 to 30% too narrow, by our tests."], "structure": {"cell": {"a": 9.611, "b": 18.12, "c": 5.268, "beta": 100.28}, "sites": [["Mg", "2a", 0, 0, 0], ["Mg", "4g", 0, 0.1799, 0], ["Mg", "4h", 0, 0.0999, 0.5], ["Mg", "4h", 0, 0.2638, 0.5], ["Si", "8j", 0.2062, 0.3288, 0.2451], ["Si", "8j", 0.2179, 0.4155, 0.7543], ["O", "4i", 0.0673, 0, 0.6089], ["O", "4i", 0.3351, 0, 0.2918], ["O", "8j", 0.1119, 0.0896, 0.1893], ["O", "8j", 0.1178, 0.254, 0.2207], ["O", "8j", 0.1221, 0.1786, 0.7038], ["O", "8j", 0.1526, 0.3654, 0.5018], ["O", "8j", 0.157, 0.3822, -0.0025]], "relaxed_in": "r²SCAN", "before_relaxation": {"source": "a calculated one from the Alexandria database", "space_group": "C2/m", "cell": {"a": 9.711, "b": 18.183, "c": 5.362, "beta": 99.65}, "sites": [["Mg", "2a", 0, 0, 0], ["Mg", "4g", 0, 0.1804, 0], ["Mg", "4h", 0, 0.0942, 0.5], ["Mg", "4h", 0, 0.2615, 0.5], ["Si", "8j", 0.2074, 0.3296, 0.2478], ["Si", "8j", 0.2192, 0.4153, 0.7559], ["O", "4i", 0.0877, 0, 0.6693], ["O", "4i", 0.3341, 0, 0.2945], ["O", "8j", 0.1106, 0.0891, 0.1958], ["O", "8j", 0.1172, 0.255, 0.2206], ["O", "8j", 0.1213, 0.1775, 0.7027], ["O", "8j", 0.1537, 0.3654, 0.5056], ["O", "8j", 0.1597, 0.3832, 0.0012]]}}, "values": {"formation_energy_eV_per_atom": -2.938, "energy_above_hull_meV_per_atom": 50, "cohesive_energy_eV_per_atom": 5.95, "band_gap_eV": 4.02, "gap_is_direct": true, "least_direct_gap_eV": 4.02, "density_g_per_cm3": 2.86, "volume_Å3_per_atom": 11.57, "magnetic_order": "none", "dimensions_of_bonding": 3, "is_polar": false, "nearest_neighbours_Å": {"O–O": 1.57, "Si–O": 1.59, "Mg–O": 1.97}, "neighbours": {"Mg1 and Mg4": "6 O at 2.02 to 2.35 Å", "Mg2": "6 O (2 at 1.99 and 4 at 2.11 Å) [MgO₆ octahedron, angles 78 to 96°]", "Mg3": "6 O (2 at 1.97, 2 at 2.03 and 2 at 2.12 Å)", "Si1 and Si2": "4 O at 1.59 to 1.67 Å [SiO₄ tetrahedron, angles 100 to 117°]", "O1": "1 O at 1.57 Å and 3 Mg (2 at 1.97 and 1 at 2.27 Å)", "O2 and O7": "2 Si at 1.62 to 1.63 Å (140 to 142° apart)", "O3 and O5": "1 Si at 1.61 to 1.63 Å and 3 Mg at 2.03 to 2.12 Å", "O4": "1 Si at 1.59 Å and 2 Mg at 1.99 and 2.02 Å", "O6": "2 Si at 1.64 and 1.67 Å (138° apart) and 1 Mg at 2.35 Å"}, "shortest_distances_of_other_pairs_Å": {"Mg–Si": 2.84, "Mg–Mg": 2.97, "Si–Si": 3.04}, "lowest_mixture_of_other_formulas": [{"formula": "MgSiO3", "space_group": "P2_1/c", "share_of_atoms": 0.897, "formation_energy_eV_per_atom": -3.069, "structure_is_from": "the Materials Project"}, {"formula": "SiO2", "space_group": "P3_221", "share_of_atoms": 0.077, "formation_energy_eV_per_atom": -3.021, "structure_is_from": "the Materials Project"}, {"formula": "O2", "space_group": "C2/m", "share_of_atoms": 0.026, "formation_energy_eV_per_atom": -0.028, "structure_is_from": "the Materials Project"}], "energy_above_that_mixture_meV_per_atom": 50}, "notes_on_the_results": {"notes": ["DFT reaches this structure both by itself and after a learned potential has taken the relaxation's first steps. No distortion of lower symmetry was looked for, except any that an order of spins or orbitals brings, so the crystal may be unstable against one.", "Through their 6 O, Mg1 and Mg3 each share edges with 6 Mg, and corners with 4 Si. Through its 6 O, Mg2 shares edges with 5 Mg, and corners with 6 Si. Through its 6 O, Mg4 shares edges with 3 Mg and 2 Si, and corners with 4 Si. Through its 4 O, Si1 shares an edge with 1 Mg, and corners with 4 Mg and 2 Si (Si–O–Si 138 to 140°). Through its 4 O, Si2 shares corners with 4 Mg and 3 Si (Si–O–Si 138 to 142°).", "No moments survive from a start with parallel spins.", "The band gap is direct, at a point near k = (0.43, 0, 0.06). The valence bands are as high at the zone-boundary point k = (0, 1, 0), to within 0.01 eV. Here k is in the reciprocal axes of the conventional cell."]}, "run_times": {"relaxation_and_ground_state": ["The learned potential PET-MAD, first guess at the structure, which DFT may not use (39 atoms): 14 s on 4 vCPUs (Intel Xeon).", "r²SCAN single point, 19 runs: from 13 s (39 atoms, 16 k-points, spin-polarised, light settings) to 93 s (78 atoms, 8 k-points, spin-polarised, light settings) on 4 vCPUs, summing to 13 min.", "r²SCAN single point, 8 runs (spin-polarised, light settings): from 6 s (39 atoms, 16 k-points) to 39 s (78 atoms, 24 k-points) on 16 vCPUs, summing to 2.6 min.", "r²SCAN relaxation, 3 runs (39 atoms): from 31 s (16 k-points, spin-polarised, 7 steps) to 2.7 min (24 k-points, spin-polarised, 12 steps) on 4 vCPUs, summing to 4.1 min.", "r²SCAN relaxation, 2 runs (39 atoms, 24 k-points, spin-polarised): 18 s (3 steps) and 54 s (13 steps) on 16 vCPUs.", "r²SCAN relaxation (39 atoms, 24 k-points, 8 steps): 4 s on one H100 GPU.", "r²SCAN single point with band energies (39 atoms, 24 k-points, bands at 46 k-points): 3 s on one H100 GPU.", "r²SCAN single point with band energies, 2 runs (39 atoms, 24 k-points): 15 s (bands at 21 k-points) and 22 s (bands at 17 k-points) on 4 vCPUs (AMD EPYC).", "Together these used 2.2 vCPU-hours and 7 s of an H100."]}}